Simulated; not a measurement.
{"material": "amorphous Hf₆₂Sc₃₈ oxide", "nominal_atomic_percent": {"Hf": 22.06, "O": 64.41, "Sc": 13.52}, "how_its_cells_were_made": "The learned potential PET-MAD-S 1.6 cooled 6 melts of about 103 atoms (starting temperature 4300 to 4500 K) at 96 to 290 K/ps, with its pressure corrected to DFT's, to 45% of their starting temperature, and then to 300 K in a few ps. VASP, in r²SCAN+rVV10 without spin, then relaxed each glass's atoms and volume at 0 K. Springs kept the hot anions from pairing. So fast a quench leaves more disorder than a real glass has, and the composition may really crystallise or unmix.", "cell": "Number 2 of 6. One cell's values scatter about the glass's.", "atoms_in_the_cell": {"Hf": 23, "O": 67, "Sc": 14}, "structure": {"method": "A learned potential's quench, last relaxed in r²SCAN+rVV10 by our DFT code.", "cubic_cell_side_angstrom": 10.71, "positions_angstrom": {"Hf": [[4.01, 0.41, 0.22], [1.21, 9.48, 9.86], [1.12, 7.87, 6.9], [3.18, 3.81, 9.95], [9.53, 7.16, 9.2], [0.64, 2.32, 8.39], [6.69, 8.92, 9.32], [1.54, 4.97, 4.04], [4.27, 6.86, 1.31], [9.17, 5.03, 6.6], [6.58, 7.44, 6.25], [1.07, 6.2, 0.94], [2.15, 9.53, 2.46], [1.65, 2.22, 2.21], [8.99, 4.08, 10.18], [3.07, 0.5, 7.83], [9.61, 3.72, 2.92], [9.82, 7.12, 4.18], [7.37, 6.61, 1.69], [9.08, 10.05, 7.1], [6.51, 1.79, 8.38], [6.13, 10.19, 2.1], [5.74, 10.33, 5.66]], "O": [[7.54, 9.34, 5.98], [8.27, 6.56, 5.56], [8.57, 5.46, 2.75], [9.7, 1.27, 7.54], [3.63, 5.16, 8.44], [1.26, 6.59, 5.25], [4.08, 10.13, 2.07], [8.17, 10.59, 1.75], [1.88, 7.63, 8.93], [8.23, 3.44, 6.08], [5.76, 9.85, 0.06], [5.64, 1.34, 1.22], [10.26, 2.52, 10.05], [2.11, 0.78, 3.58], [3.03, 3.4, 3.3], [2.91, 5.44, 0.51], [1.94, 10.65, 0.77], [9.93, 0.24, 5.24], [8.08, 7.87, 0.03], [3.08, 7.02, 6.77], [0.76, 4.26, 1.97], [0.65, 2.97, 4.12], [2.63, 4.34, 5.78], [0.52, 6.67, 2.77], [7.36, 5.17, 0.18], [6.35, 3.35, 3.14], [4.92, 3.17, 5.29], [5.15, 7.07, 10.16], [5.96, 3.63, 7.88], [10.09, 10.32, 10.6], [2.45, 8.92, 4.33], [7.62, 2.44, 9.88], [8.76, 2.21, 3.99], [5.3, 5.92, 5.13], [0.09, 9.62, 2.81], [10.39, 8.91, 8.31], [5.25, 8.49, 5.05], [7.99, 7.85, 8.06], [8.57, 8.0, 2.83], [6.8, 1.15, 6.51], [1.28, 0.5, 8.85], [0.08, 3.75, 6.98], [5.86, 8.06, 2.06], [8.43, 5.19, 8.53], [5.42, 8.91, 7.72], [3.27, 6.07, 3.26], [10.15, 5.05, 4.63], [2.04, 9.64, 6.89], [0.11, 7.92, 0.12], [6.31, 0.41, 3.94], [1.25, 4.24, 9.27], [10.63, 6.3, 7.64], [5.11, 3.85, 10.43], [5.6, 5.51, 1.98], [4.78, 1.08, 9.01], [8.54, 3.16, 1.29], [10.08, 5.67, 10.63], [3.3, 9.76, 9.42], [2.92, 2.26, 0.58], [2.48, 7.9, 1.26], [5.75, 6.31, 7.64], [7.68, 10.53, 8.69], [10.33, 8.56, 5.66], [4.02, 0.64, 6.03], [10.42, 1.64, 2.02], [1.49, 1.46, 6.28], [2.76, 2.52, 8.27]], "Sc": [[1.74, 5.08, 7.51], [3.57, 7.33, 4.86], [6.1, 5.19, 9.28], [10.06, 2.24, 5.7], [2.99, 2.32, 5.1], [9.42, 0.41, 3.29], [3.89, 7.55, 8.53], [9.06, 1.2, 0.28], [6.84, 2.45, 4.84], [9.51, 8.98, 1.26], [6.41, 3.24, 1.16], [4.8, 4.54, 3.65], [1.24, 10.4, 5.2], [4.7, 4.7, 6.68]]}}, "density": {"method": "The volume that VASP's r²SCAN+rVV10 gave after the learned potential's quench.", "known_error": "It was 4% from the measured density (root mean square) in 45 oxide glasses and dense films.", "g_per_cm3": 7.85}, "thermal_conductivity": {"method": "Calculated by the harmonic theory of Allen and Feldman, in r²SCAN+rVV10 without spin, by our plane-wave PAW DFT code. That relaxed the cell's atoms again at its volume, to 0.003 eV/Å, and found its force constants by perturbation theory, at 500 eV and Γ. They were interpolated to 4×4×4 wavevectors, with the long-ranged forces of the Born charges. A mode's diffusivity sums its couplings to the others by the heat flux, and we gave that sum's delta function a Gaussian's standard deviation of 1.1 meV, which is four spacings of the lower half of the modes. The modes have Bose–Einstein statistics, and the structure is frozen at every temperature. Anharmonicity, the long free paths of sound waves, any electrons' heat and a film's interfaces are left out.", "known_error": "It usually reads low, and it failed its check on films. For about 55 bulk oxide glasses at room temperature, it gave a median 0.8 of the measured value, and 0.65 to 1.1 for eight in ten. About a quarter of those were measured as diffusivities, which we multiplied by our own heat capacities. For 19 oxide and nitride films the median was 0.8 too, but that range was 0.5 to 1.6, and it predicted the changes between one laboratory's films no better than assuming none. In–Zn and In–Ga–Zn oxides read 0.45 to 0.75, and no oxide of Hf or Zr could be checked. Other temperatures are nearly unchecked, and the cold values can be much lower still, as Si₃N₄'s was at 100 K.", "at_300_k_w_per_m_k": 0.962, "along_x_y_and_z_at_300_k_w_per_m_k": [0.926, 0.999, 0.96], "by_temperature_w_per_m_k": {"100 K": 0.438, "150 K": 0.637, "200 K": 0.784, "250 K": 0.888, "300 K": 0.962, "400 K": 1.05, "500 K": 1.1, "600 K": 1.13}}, "dielectric_response": {"method": "Perturbation theory in r²SCAN+rVV10 by our DFT code, on a shifted 2×2×2 mesh, with the ions' part from the harmonic modes at Γ. One soft mode can dominate that part in a cell.", "known_error": "These weren't themselves checked against measurements. In 356 oxide cells both constants were a median 2% above those of a method in VASP, whose static constant erred by about 25% against measured oxides. That one was 1.6 to 1.8 times too high for five of nine films with much La or Zr, and only 0.4 to 0.6 of the four highest measured constants, those of Nb₂O₅, SrTa₂O₆, LaLuO₃ and a bismuth borate.", "electronic_dielectric_constant": 4.51, "static_dielectric_constant": 21.9, "mean_born_charges_e": {"Hf": 5.06, "O": -2.53, "Sc": 3.8}}, "notes_on_the_results": {"remarks": ["1 of the 6 melts showed Bragg peaks at first, and ended amorphous only when cooled again, faster."]}, "run_times": ["r²SCAN+rVV10 relaxation, perturbation theory with a field and Allen–Feldman sums in our DFT code (104 atoms): 834 s on 16 vCPUs (AMD EPYC)."]}